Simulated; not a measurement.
{"formula": "Zn2TaN3", "space_group": "Cmc2_1", "property": "shifts of the vibrations at Γ with pressure", "method": {"name": "harmonic modes at Γ, from force constants by perturbation theory in r²SCAN, in cells with 2% less and more volume, with the shape and atoms relaxed", "program": "The DFT code, with our own scripts for the modes and their slopes", "known_error": "In our tests on 14 insulators without moments, half of 62 measured slopes, all under 10 cm⁻¹ per GPa, were met within 0.4, and nine in ten within 1.1."}, "notes": ["A Grüneisen parameter is −d ln ν/d ln V, and a slope is that times the frequency over the bulk modulus, both at zero pressure and 0 K.", "In our tests, two codes' Grüneisen parameters differed by up to 0.15 for lines above 170 cm⁻¹, and mostly by up to 0.4 for those from 90 to 150, and none under 90 was compared. For a line near 90 cm⁻¹ that pressure softens fast, they were −5.9 and −4.4.", "Polar modes are taken at their transverse frequencies.", "The values leave out spin–orbit coupling.", "The remaining notes are on the crystal's structure and ground state.", "The gap in r²SCAN is typically 20 to 30% too narrow, by our tests."], "values": {"highest_mode_slope_cm-1_per_GPa": 2.8, "highest_mode_gruneisen_parameter": 0.52, "least_gruneisen_parameter_of_modes_from_50_cm-1": -0.7, "modes": [{"frequency_cm-1": 97, "symmetry": "A2", "allowed_in": "Raman", "gruneisen_parameter": -0.7, "slope_cm-1_per_GPa": -0.4, "kinetic_energy_and_motion": "Ta 46%, Zn 46%"}, {"frequency_cm-1": 108, "symmetry": "A1", "allowed_in": "Raman and infrared", "gruneisen_parameter": -0.5, "slope_cm-1_per_GPa": -0.4, "kinetic_energy_and_motion": "Zn 56%, Ta 34%"}, {"frequency_cm-1": 146, "symmetry": "A2", "allowed_in": "Raman", "gruneisen_parameter": 1.3, "slope_cm-1_per_GPa": 1.2, "kinetic_energy_and_motion": "Zn 83%"}, {"frequency_cm-1": 147, "symmetry": "A1", "allowed_in": "Raman and infrared", "gruneisen_parameter": 0.8, "slope_cm-1_per_GPa": 0.7, "kinetic_energy_and_motion": "Zn 54%, Ta 41%"}, {"frequency_cm-1": 149, "symmetry": "B1", "allowed_in": "Raman and infrared", "gruneisen_parameter": 1.1, "slope_cm-1_per_GPa": 1.1, "kinetic_energy_and_motion": "Zn 91%"}, {"frequency_cm-1": 150, "symmetry": "A2", "allowed_in": "Raman", "gruneisen_parameter": 0.2, "slope_cm-1_per_GPa": 0.2, "kinetic_energy_and_motion": "Zn 79%, Ta 15%"}, {"frequency_cm-1": 155, "symmetry": "B2", "allowed_in": "Raman and infrared", "gruneisen_parameter": 0.9, "slope_cm-1_per_GPa": 0.9, "kinetic_energy_and_motion": "Zn 85%"}, {"frequency_cm-1": 159, "symmetry": "B2", "allowed_in": "Raman and infrared", "gruneisen_parameter": 0.5, "slope_cm-1_per_GPa": 0.5, "kinetic_energy_and_motion": "Zn 52%, Ta 43%"}, {"frequency_cm-1": 172, "symmetry": "B1", "allowed_in": "Raman and infrared", "gruneisen_parameter": 1.36, "slope_cm-1_per_GPa": 1.5, "kinetic_energy_and_motion": "Zn 82%"}, {"frequency_cm-1": 173, "symmetry": "A1", "allowed_in": "Raman and infrared", "gruneisen_parameter": 2.04, "slope_cm-1_per_GPa": 2.3, "kinetic_energy_and_motion": "Zn 97%"}, {"frequency_cm-1": 193, "symmetry": "B2", "allowed_in": "Raman and infrared", "gruneisen_parameter": 1.64, "slope_cm-1_per_GPa": 2.0, "kinetic_energy_and_motion": "Zn 50%, Ta 46%"}, {"frequency_cm-1": 201, "symmetry": "A1", "allowed_in": "Raman and infrared", "gruneisen_parameter": 0.78, "slope_cm-1_per_GPa": 1.0, "kinetic_energy_and_motion": "Ta 55%, Zn 41%"}, {"frequency_cm-1": 215, "symmetry": "A2", "allowed_in": "Raman", "gruneisen_parameter": 1.44, "slope_cm-1_per_GPa": 2.0, "kinetic_energy_and_motion": "Zn 81%, Ta 16%"}, {"frequency_cm-1": 216, "symmetry": "B1", "allowed_in": "Raman and infrared", "gruneisen_parameter": 1.49, "slope_cm-1_per_GPa": 2.0, "kinetic_energy_and_motion": "Zn 80%, Ta 16%"}, {"frequency_cm-1": 238, "symmetry": "B2", "allowed_in": "Raman and infrared", "gruneisen_parameter": 1.22, "slope_cm-1_per_GPa": 1.9, "kinetic_energy_and_motion": "Zn 67%, Ta 31%"}, {"frequency_cm-1": 385, "symmetry": "A2", "allowed_in": "Raman", "gruneisen_parameter": 2.38, "slope_cm-1_per_GPa": 5.8, "kinetic_energy_and_motion": "N 96%; stretches Zn–N"}, {"frequency_cm-1": 403, "symmetry": "B1", "allowed_in": "Raman and infrared", "gruneisen_parameter": 1.87, "slope_cm-1_per_GPa": 4.8, "kinetic_energy_and_motion": "N 94%; stretches Zn–N"}, {"frequency_cm-1": 420, "symmetry": "A1", "allowed_in": "Raman and infrared", "gruneisen_parameter": 2.0, "slope_cm-1_per_GPa": 5.4, "kinetic_energy_and_motion": "N 89%; stretches Zn–N"}, {"frequency_cm-1": 457, "symmetry": "B2", "allowed_in": "Raman and infrared", "gruneisen_parameter": 1.68, "slope_cm-1_per_GPa": 4.9, "kinetic_energy_and_motion": "N 89%; stretches Zn–N"}, {"frequency_cm-1": 465, "symmetry": "B1", "allowed_in": "Raman and infrared", "gruneisen_parameter": 1.75, "slope_cm-1_per_GPa": 5.2, "kinetic_energy_and_motion": "N 97%; stretches Zn–N"}, {"frequency_cm-1": 474, "symmetry": "A2", "allowed_in": "Raman", "gruneisen_parameter": 1.79, "slope_cm-1_per_GPa": 5.4, "kinetic_energy_and_motion": "N 95%; stretches Zn–N"}, {"frequency_cm-1": 498, "symmetry": "B1", "allowed_in": "Raman and infrared", "gruneisen_parameter": 1.64, "slope_cm-1_per_GPa": 5.2, "kinetic_energy_and_motion": "N 95%; stretches Zn–N"}, {"frequency_cm-1": 498, "symmetry": "A2", "allowed_in": "Raman", "gruneisen_parameter": 1.55, "slope_cm-1_per_GPa": 4.9, "kinetic_energy_and_motion": "N 97%; stretches Zn–N"}, {"frequency_cm-1": 501, "symmetry": "A1", "allowed_in": "Raman and infrared", "gruneisen_parameter": 1.5, "slope_cm-1_per_GPa": 4.8, "kinetic_energy_and_motion": "N 91%; stretches Zn–N"}, {"frequency_cm-1": 524, "symmetry": "B2", "allowed_in": "Raman and infrared", "gruneisen_parameter": 1.46, "slope_cm-1_per_GPa": 4.9, "kinetic_energy_and_motion": "N 98%; stretches Zn–N"}, {"frequency_cm-1": 551, "symmetry": "A1", "allowed_in": "Raman and infrared", "gruneisen_parameter": 1.41, "slope_cm-1_per_GPa": 5.0, "kinetic_energy_and_motion": "N 96%; stretches Zn–N and Ta–N"}, {"frequency_cm-1": 591, "symmetry": "B2", "allowed_in": "Raman and infrared", "gruneisen_parameter": 1.24, "slope_cm-1_per_GPa": 4.7, "kinetic_energy_and_motion": "N 93%; stretches Ta–N and Zn–N"}, {"frequency_cm-1": 648, "symmetry": "A1", "allowed_in": "Raman and infrared", "gruneisen_parameter": 0.73, "slope_cm-1_per_GPa": 3.0, "kinetic_energy_and_motion": "N 94%; stretches Ta–N"}, {"frequency_cm-1": 669, "symmetry": "B2", "allowed_in": "Raman and infrared", "gruneisen_parameter": 0.84, "slope_cm-1_per_GPa": 3.6, "kinetic_energy_and_motion": "N 93%; stretches Ta–N"}, {"frequency_cm-1": 694, "symmetry": "A2", "allowed_in": "Raman", "gruneisen_parameter": 0.94, "slope_cm-1_per_GPa": 4.2, "kinetic_energy_and_motion": "N 92%; stretches Ta–N"}, {"frequency_cm-1": 699, "symmetry": "B1", "allowed_in": "Raman and infrared", "gruneisen_parameter": 0.97, "slope_cm-1_per_GPa": 4.3, "kinetic_energy_and_motion": "N 93%; stretches Ta–N"}, {"frequency_cm-1": 819, "symmetry": "A1", "allowed_in": "Raman and infrared", "gruneisen_parameter": 0.67, "slope_cm-1_per_GPa": 3.5, "kinetic_energy_and_motion": "N 98%; stretches Ta–N"}, {"frequency_cm-1": 845, "symmetry": "B2", "allowed_in": "Raman and infrared", "gruneisen_parameter": 0.52, "slope_cm-1_per_GPa": 2.8, "kinetic_energy_and_motion": "N 100%; stretches Ta–N"}], "bulk_modulus_GPa": 157, "percent_change_of_axes_for_1_percent_of_volume": {"a": 0.39, "b": 0.32, "c": 0.29}}, "structure": {"cell": {"a": 9.798, "b": 5.733, "c": 5.376}, "sites": [["Zn", "8b", 0.1721, 0.1616, 0], ["Ta", "4a", 0, 0.3298, 0.4902], ["N", "4a", 0, 0.3462, 0.8588], ["N", "8b", 0.1596, 0.1699, 0.3776]], "relaxed_in": "r²SCAN", "starting_structure": "a calculated one from the Materials Project"}, "ground_state": {"method": "r²SCAN", "program": "dft", "energy_above_hull_meV_per_atom": 0, "magnetic_order": "none"}, "notes_on_the_results": {"notes": ["A separate calculation of its harmonic spectrum, by frozen waves, found no imaginary mode at its own wavevectors."]}, "run_times": {"this_property": ["r²SCAN relaxation in a fixed cell, 6 runs (12 atoms, 256 k-points): from 10 s (1 step) to 18 s (5 steps) on 16 vCPUs (AMD EPYC), summing to 87 s.", "r²SCAN DFPT Γ-point phonons with their ground state, 3 runs (12 atoms, 90 k-points): 24 to 36 s each on 16 vCPUs (AMD EPYC), summing to 88 s.", "Together these used 47 vCPU-minutes."]}}